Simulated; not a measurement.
{"formula": "Ti2CrRh", "space_group": "P4/mmm", "property": "optical response and colour of a metal", "method": {"name": "r²SCAN", "program": "dft", "known_error": "In our tests on 21 metals, its reflectance near 633 nm missed the measured one by 4 percentage points in the median, but by 19 to 28 in copper, TiN and AuAl₂, and in an earlier test by 38 in VN."}, "notes": ["The spectrum is that of independent particles, without local fields or spin–orbit coupling. The free electrons' damping isn't calculated, but taken as 0.1 eV. The transitions between bands are smeared by 0.1 eV, and their lifetimes, which would smooth peaks and dips, are left out.", "A reflectance is a flat surface's at normal incidence, and the colour is that of its mirror reflection in daylight. They and ε are means over polarisations. The film is free-standing and has that mean ε, and the sunlight is AM1.5G. The sphere is far smaller than the wavelength, and a value for a range is a mean over photon energy.", "These are the figures of the magnetic order that is given, and can change much with that order. The plasma energy and colour can be far off if the moments are false.", "The lowest plasmon is taken as the first energy at which ε₁ rises through zero with an ε₂ under 2, or under 5 if that zero is sharp. The strongest peak of energy loss can lie far higher. Over 8 eV ε₁ often grazes zero, so the plasmon can be many eV wide, and another zero could have counted. Its energy hasn't been tested against measurement.", "The remaining notes are on the crystal's structure and ground state.", "r²SCAN puts the magnetic metals Cr, Fe and Co too low in energy beside many of their compounds, so one that has been made can seem unstable, most of all where that element is among its competing phases.", "r²SCAN can give a metal moments that are too large, or that the real one lacks, and can choose the wrong order."], "caution": "The crystal's structure or ground state is in some doubt; see the notes after the results.", "structure": {"cell": {"a": 4.362, "c": 3.029}, "sites": [["Ti", "2e", 0, 0.5, 0.5], ["Cr", "1a", 0, 0, 0], ["Rh", "1c", 0.5, 0.5, 0]], "relaxed_in": "r²SCAN", "starting_structure": "a calculated one from the Alexandria database"}, "values": {"unscreened_plasma_energy_of_free_electrons_eV": 4.21, "least_unscreened_plasma_energy_over_polarisations_eV": 4.1, "polarisation_of_plasmon_and_onset": "none, as they are those of the mean ε", "lowest_plasmon_eV": 10.05, "interband_onset_eV": null, "reflectance_percent": {"450 nm": 55, "550 nm": 55, "633 nm": 56, "650 nm": 57}, "permittivity_at_633_nm": {"ε1": 1.7, "ε2": 25}, "interband_ε2": {"0.5 eV": 48, "0.75 eV": 51, "1 eV": 44, "1.25 eV": 37, "1.5 eV": 37, "2 eV": 24, "3 eV": 21, "5 eV": 13}, "colour_CIELAB": {"L*": 79, "a*": 2, "b*": 0, "C*": 2}, "sunlight_absorbed_by_an_opaque_piece_percent": 40, "daylight_through_a_10_nm_film_percent": 19, "width_of_hyperbolic_range_eV": 0.0, "absorption_of_a_small_sphere_in_water_um2_per_um3": {"400 to 700 nm": 11, "700 to 1350 nm": 3.8}, "mean_interband_ε2_from_800_to_2500_nm": 44}, "ground_state": {"method": "r²SCAN", "program": "dft", "energy_above_hull_meV_per_atom": 65, "magnetic_order": "ferromagnetic"}, "notes_on_the_results": {"notes": ["The free electrons' plasma energy is 4.21 eV (4.1 across c and 4.4 along c). The mean ε₁ first rises through zero at 0.59 eV, but with an ε₂ of 58 that is too damped to count as a plasmon. The lowest zero that is sharp, or has little loss, is the plasmon at 10.05 eV.", "Up to 8 eV, the mean ε₂ of the transitions between bands has a local peak of 51 at 0.7 eV. It is already over 1 at 0.3 eV, the lowest energy that is looked at, so no onset is given. A clear window, in which it stays under 1 just above the plasmon, is looked for only where the plasmon lies under 5 eV.", "At 633 nm, by axis, ε is 4.1 + 26i across c and −3.1 + 22i along c. Depending on the polarisation, it reflects 56% across c and 58% along c, a contrast of 2 points.", "The absorption of a small sphere of it in water has no strong, clear peak between 0.5 and 5 eV, but rises to 40 μm² per μm³ by 5 eV. The sphere's plasmon needs ε₁ near −3.5 and a small ε₂.", "From 0.91 eV to 2.08 eV, ε₁ is negative for one polarisation and positive for another, and that is the widest of several such stretches. But to count as hyperbolic it has to be larger in size than ε₂ in both, and no such range is 0.05 eV wide. Within that stretch it comes nearest at 1.08 eV, where ε is 8.6 + 37i across c and −9.4 + 51i along c.", "The remaining notes are on the crystal's structure and ground state.", "Another structure of this formula, one from OQMD in space group P4/mmm too but with its atoms arranged differently, lies 34 meV per atom below the crystal."]}, "run_times": {"this_property": ["r²SCAN single point with independent-particle optics (4 atoms, 3,630 k-points, 1,815-point k-mesh for the optics, 69 bands, k·p interpolation between the k-points, spin-polarised): 2.5 min on 4 vCPUs (Intel Xeon)."]}}